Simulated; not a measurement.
{"formula": "TaTl3Po4", "space_group": "I-43m", "property": "effective masses", "method": {"name": "r²SCAN+rVV10 without spin–orbit coupling or phonons, as the bare bands' conductivity masses, averaged over each edge's carriers at 300 K", "program": "The DFT code and BoltzTraP2 26.3.1"}, "notes": ["The distance to the next band is the least at one k-point, among the states within 0.1 eV of the edge.", "Spin–orbit coupling on its heavy atoms can change the masses markedly.", "Spin–orbit coupling splits a degenerate valence top, and in our tests on nine cubic crystals made the holes' density-of-states mass 1.8 times lighter.", "The remaining notes are on the crystal's structure and ground state.", "One compound that might be among its lowest competing phases, Ta₂₁Po₁₃ (structure by analogy, space group P6mm, with 136 atoms in its primitive cell), went uncalculated, so the energy above the hull may be too low.", "Nearly all the compounds of Po from which the hull is built are copies of like elements' compounds, so a missing competing phase is likelier than usual.", "The ground state's two gaps alone don't show whether spin–orbit coupling has inverted the bands.", "Without spin–orbit coupling, the gap in r²SCAN+rVV10 of a compound of Pb, Bi or Po can be far wider than the real one, as it is in PbTe and Bi₂Te₃.", "With spin–orbit coupling a gap in r²SCAN+rVV10 is usually too narrow, unless the bands are inverted, so it needn't be nearer the real one than the gap without."], "caution": "Some of these results are doubtful; see the notes after them.", "values": {"electron_mass_mₑ": 0.71, "electron_density_of_states_mass_mₑ": 2.3, "effective_density_of_conduction_states_at_300_K_per_cm3": 8.7e+19, "conduction_bottom_at": "N", "distance_to_the_next_conduction_band_eV": 0.15, "hole_mass_mₑ": 0.6, "hole_density_of_states_mass_mₑ": 1.3, "effective_density_of_valence_states_at_300_K_per_cm3": 3.9e+19, "valence_top_at": "H", "distance_to_the_next_valence_band_eV": 0.0}, "structure": {"cell": {"a": 8.407}, "sites": [["Ta", "2a", 0, 0, 0], ["Tl", "6b", 0, 0.5, 0.5], ["Po", "8c", 0.185, 0.185, 0.185]], "relaxed_in": "r²SCAN+rVV10", "starting_structure": "a guess, made by putting other elements into another crystal's structure, with its cell estimated from like compounds, by learned potentials and a fit to DFT's volumes"}, "ground_state": {"method": "r²SCAN+rVV10", "program": "dft", "energy_above_hull_meV_per_atom": 41, "magnetic_order": "none"}, "notes_on_the_results": {"notes": ["Three bands meet at the valence top, to within 5 meV."], "on_the_method": {"known_error": "Spin–orbit coupling takes much of this crystal's gap, so these masses can be far off, which our tests don't cover."}}, "run_times": {"this_property": ["r²SCAN+rVV10 single point with band energies (8 atoms, 32 k-points, bands at 16 k-points): 19 s on 4 vCPUs (Intel Xeon).", "r²SCAN+rVV10 single point with band energies, 5 runs (8 atoms, 32 k-points): from 26 s (bands at 82 k-points) to 92 s (bands at 320 k-points) on 16 vCPUs (Intel Xeon), summing to 4.6 min.", "BoltzTraP2, band interpolation and Boltzmann transport (8 atoms, 6 bands, 478 irreducible k-points): 10 s on 4 vCPUs (Intel Xeon).", "Together these used 76 vCPU-minutes."]}}